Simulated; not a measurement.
{"series": "OH*, on the clean faces of conductors", "what_changes": "the face", "about": "These values are gathered from the members' own records, and the series may have further members that aren't given here. A pair of members is compared in the methods that have both. The methods disagree on it if two put it in opposite orders, each by more than any stated margin, and it's otherwise too close to tell if one is within that margin. Signs are counted likewise. A percentage is null where the mean size is within the margin. Agreement between methods doesn't show that they're right.", "quantities": [{"quantity": "the energy of H2O(g) → OH* + 0.5 H2(g), in eV", "methods_and_checks": ["Plane-wave PAW DFT. rev-vdW-DF2 made the structures and vibrations, from starts that learned potentials proposed, and r²SCAN+rVV10, optB88-vdW and RPBE are single points on those structures. optB88-vdW is close kin to rev-vdW-DF2, so their agreement shows little, and RPBE has no dispersion, so it binds large fragments too weakly. A star marks what is adsorbed. Each fragment is alone in its cell on a clean face, where a film that grows is crowded and rough. Energies are electronic, with no zero-point energy unless they say so. Against 9 binding energies of H, O and small molecules on Ru, Rh and Ir, derived from measurements, the mean absolute error was 0.33 eV (29% of the mean size) in rev-vdW-DF2, 0.49 (43%) in r²SCAN+rVV10, 0.33 (29%) in optB88-vdW and 0.29 (25%) in RPBE. In rev-vdW-DF2, all of them were too strong. RPBE's error is mostly that of NH₃ and two alkanes, which it binds too weakly or not at all. In rev-vdW-DF2, 7 differences between them of over 0.2 eV (0.61 on average) were 25% off, and 100% had the right sign. So rev-vdW-DF2 missed our pass mark (0.2 eV and 25%, with differences under 50% off and 85% right in sign). Trends between faces are barely tested. No measured case had a halogen, a precursor or a large ligand, or was on Mo or a compound."], "members": [{"member": "Al₃Sc(111)", "rev-vdW-DF2": -1.51, "r²SCAN+rVV10": -1.62, "optB88-vdW": -1.59, "RPBE": -1.02}, {"member": "Al₃Ta(110)", "rev-vdW-DF2": -1.46, "r²SCAN+rVV10": -1.54, "optB88-vdW": -1.55, "RPBE": -1.13}, {"member": "Al₃Ti(110)", "rev-vdW-DF2": -1.28, "r²SCAN+rVV10": -1.36, "optB88-vdW": -1.36, "RPBE": -0.93}, {"member": "C49-TiSi₂(021)", "rev-vdW-DF2": -1.34, "r²SCAN+rVV10": -1.47, "optB88-vdW": -1.37, "RPBE": -0.9}, {"member": "C54-TiSi₂(111)", "rev-vdW-DF2": -0.84, "r²SCAN+rVV10": -0.92, "optB88-vdW": -0.87, "RPBE": -0.44}, {"member": "C54-TiSi₂(131)", "rev-vdW-DF2": -1.52, "r²SCAN+rVV10": -1.55, "optB88-vdW": -1.61, "RPBE": -1.18}, {"member": "Co(0001)", "rev-vdW-DF2": -0.57, "r²SCAN+rVV10": -0.87, "optB88-vdW": -0.62, "RPBE": -0.05}, {"member": "CoAl(110)", "rev-vdW-DF2": -0.86, "r²SCAN+rVV10": -1.08, "optB88-vdW": -0.92, "RPBE": -0.3}, {"member": "CoSi(100)", "note": "It has a moment, but r²SCAN+rVV10 would make the whole slab a magnet. So that method ran without spin, and its energy includes rev-vdW-DF2's change with spin, of -0.00 eV.", "rev-vdW-DF2": -0.85, "r²SCAN+rVV10": -0.99, "optB88-vdW": -0.9, "RPBE": -0.54}, {"member": "CoSi₂(110)", "rev-vdW-DF2": -1.02, "r²SCAN+rVV10": -1.13, "optB88-vdW": -1.07, "RPBE": -0.6}, {"member": "CoSi₂(111)", "rev-vdW-DF2": -0.7, "r²SCAN+rVV10": -0.83, "optB88-vdW": -0.76, "RPBE": -0.38}, {"member": "CsCl-type RuSi(110)", "rev-vdW-DF2": -0.4, "r²SCAN+rVV10": -0.41, "optB88-vdW": -0.59, "RPBE": -0.14}, {"member": "Cu(111)", "rev-vdW-DF2": -0.09, "r²SCAN+rVV10": -0.36, "optB88-vdW": -0.14, "RPBE": 0.44}, {"member": "D0₂₃-ZrAl₃(110)", "rev-vdW-DF2": -1.68, "r²SCAN+rVV10": -1.8, "optB88-vdW": -1.75, "RPBE": -1.32}, {"member": "HfN(100)", "rev-vdW-DF2": -1.73, "r²SCAN+rVV10": -1.98, "optB88-vdW": -1.88, "RPBE": -1.5}, {"member": "HfSi(210)", "rev-vdW-DF2": -1.27, "r²SCAN+rVV10": -1.32, "optB88-vdW": -1.37, "RPBE": -0.97}, {"member": "Ir(100)", "rev-vdW-DF2": -0.36, "r²SCAN+rVV10": -0.5, "optB88-vdW": -0.39, "RPBE": 0.09}, {"member": "Ir(111)", "rev-vdW-DF2": 0.2, "r²SCAN+rVV10": 0.1, "optB88-vdW": 0.18, "RPBE": 0.67}, {"member": "Ir(211)", "rev-vdW-DF2": -0.68, "r²SCAN+rVV10": -0.83, "optB88-vdW": -0.71, "RPBE": -0.3}, {"member": "IrAl(110)", "rev-vdW-DF2": -0.59, "r²SCAN+rVV10": -0.68, "optB88-vdW": -0.66, "RPBE": -0.07}, {"member": "IrSi(011)", "rev-vdW-DF2": -1.25, "r²SCAN+rVV10": -1.43, "optB88-vdW": -1.3, "RPBE": -0.97}, {"member": "MnP-type RhSi(011)", "rev-vdW-DF2": -1.22, "r²SCAN+rVV10": -1.35, "optB88-vdW": -1.3, "RPBE": -0.95}, {"member": "Mo(110)", "rev-vdW-DF2": -1.41, "r²SCAN+rVV10": -1.56, "optB88-vdW": -1.47, "RPBE": -0.88}, {"member": "Mo(111)", "rev-vdW-DF2": -1.27, "r²SCAN+rVV10": -1.41, "optB88-vdW": -1.34, "RPBE": -0.88}, {"member": "Mo(321)", "rev-vdW-DF2": -1.81, "r²SCAN+rVV10": -1.99, "optB88-vdW": -1.86, "RPBE": -1.45}, {"member": "Mo₃Si(110)", "rev-vdW-DF2": -0.79, "r²SCAN+rVV10": -0.83, "optB88-vdW": -0.86, "RPBE": -0.53}, {"member": "Mo₅Si₃(110)", "rev-vdW-DF2": -1.0, "r²SCAN+rVV10": -1.08, "optB88-vdW": -1.07, "RPBE": -0.59}, {"member": "NbSi₂(10-12)", "rev-vdW-DF2": -1.25, "r²SCAN+rVV10": -1.38, "optB88-vdW": -1.3, "RPBE": -0.83}, {"member": "Ni(111)", "rev-vdW-DF2": -0.37, "r²SCAN+rVV10": -0.72, "optB88-vdW": -0.42, "RPBE": 0.16}, {"member": "NiAl(100)", "rev-vdW-DF2": -1.89, "r²SCAN+rVV10": -2.04, "optB88-vdW": -1.99, "RPBE": -1.51}, {"member": "NiAl(110)", "rev-vdW-DF2": -0.73, "r²SCAN+rVV10": -0.81, "optB88-vdW": -0.81, "RPBE": -0.25}, {"member": "NiSi(010)", "rev-vdW-DF2": -1.19, "r²SCAN+rVV10": -1.39, "optB88-vdW": -1.25, "RPBE": -0.84}, {"member": "NiSi(111)", "rev-vdW-DF2": -1.39, "r²SCAN+rVV10": -1.57, "optB88-vdW": -1.45, "RPBE": -1.09}, {"member": "NiSi₂(111)", "rev-vdW-DF2": -1.14, "r²SCAN+rVV10": -1.29, "optB88-vdW": -1.21, "RPBE": -0.86}, {"member": "Ni₂Al₃(10-11)", "rev-vdW-DF2": -1.84, "r²SCAN+rVV10": -1.95, "optB88-vdW": -1.93, "RPBE": -1.53}, {"member": "Pt(111)", "rev-vdW-DF2": 0.65, "r²SCAN+rVV10": 0.51, "optB88-vdW": 0.63, "RPBE": 1.13}, {"member": "PtSi(011)", "rev-vdW-DF2": -1.47, "r²SCAN+rVV10": -1.7, "optB88-vdW": -1.52, "RPBE": -1.21}, {"member": "Rh(100)", "rev-vdW-DF2": -0.31, "r²SCAN+rVV10": -0.45, "optB88-vdW": -0.36, "RPBE": 0.13}, {"member": "Rh(111)", "rev-vdW-DF2": -0.02, "r²SCAN+rVV10": -0.18, "optB88-vdW": -0.05, "RPBE": 0.53}, {"member": "Rh(211)", "rev-vdW-DF2": -0.58, "r²SCAN+rVV10": -0.7, "optB88-vdW": -0.62, "RPBE": -0.2}, {"member": "RhAl(110)", "rev-vdW-DF2": -0.68, "r²SCAN+rVV10": -0.76, "optB88-vdW": -0.76, "RPBE": -0.18}, {"member": "RuAl(100)", "rev-vdW-DF2": -1.37, "r²SCAN+rVV10": -1.34, "optB88-vdW": -1.47, "RPBE": -1.06}, {"member": "RuAl(110)", "rev-vdW-DF2": -0.8, "r²SCAN+rVV10": -0.86, "optB88-vdW": -0.87, "RPBE": -0.28}, {"member": "ScSi(010)", "rev-vdW-DF2": -1.81, "r²SCAN+rVV10": -1.89, "optB88-vdW": -1.93, "RPBE": -1.49}, {"member": "TaSi₂(10-12)", "rev-vdW-DF2": -1.11, "r²SCAN+rVV10": -1.26, "optB88-vdW": -1.16, "RPBE": -0.68}, {"member": "TiN(100)", "rev-vdW-DF2": -0.93, "r²SCAN+rVV10": -1.12, "optB88-vdW": -1.06, "RPBE": -0.67}, {"member": "Ti₅Si₃(0001)", "note": "It has no spin in r²SCAN+rVV10, which would make the slab a stronger magnet. Its energy includes rev-vdW-DF2's change with spin less the clean slab's, of -0.04 eV. It had the program's warning on its electronic state: unconfirmed state.", "rev-vdW-DF2": -2.38, "r²SCAN+rVV10": -2.5, "optB88-vdW": -2.41, "RPBE": -1.77}, {"member": "W(110)", "rev-vdW-DF2": -1.31, "r²SCAN+rVV10": -1.49, "optB88-vdW": -1.34, "RPBE": -0.78}, {"member": "ZrSi₂(021)", "rev-vdW-DF2": -1.46, "r²SCAN+rVV10": -1.59, "optB88-vdW": -1.5, "RPBE": -1.03}, {"member": "hexagonal MoSi₂(10-11)", "rev-vdW-DF2": -1.15, "r²SCAN+rVV10": -1.33, "optB88-vdW": -1.22, "RPBE": -0.69}, {"member": "tetragonal MoSi₂(110)", "rev-vdW-DF2": -0.86, "r²SCAN+rVV10": -0.91, "optB88-vdW": -0.91, "RPBE": -0.41}, {"member": "tetragonal MoSi₂(112)", "rev-vdW-DF2": -1.34, "r²SCAN+rVV10": -1.47, "optB88-vdW": -1.4, "RPBE": -1.09}, {"member": "tetragonal WSi₂(112)", "rev-vdW-DF2": -1.39, "r²SCAN+rVV10": -1.54, "optB88-vdW": -1.45, "RPBE": -1.14}, {"member": "β-Mo₂N(001)", "rev-vdW-DF2": -1.01, "r²SCAN+rVV10": -1.1, "optB88-vdW": -1.07, "RPBE": -0.53}, {"member": "γ-TiAl(110)", "rev-vdW-DF2": -1.27, "r²SCAN+rVV10": -1.33, "optB88-vdW": -1.35, "RPBE": -0.87}, {"member": "δ-Ni₂Si(100)", "rev-vdW-DF2": -0.66, "r²SCAN+rVV10": -0.8, "optB88-vdW": -0.7, "RPBE": -0.26}, {"member": "ε-TaN(10-11)", "rev-vdW-DF2": -2.15, "r²SCAN+rVV10": -2.33, "optB88-vdW": -2.21, "RPBE": -1.63}, {"member": "η₂-CuAl(001)", "rev-vdW-DF2": -1.44, "r²SCAN+rVV10": -1.43, "optB88-vdW": -1.57, "RPBE": -1.07}, {"member": "θ-CuAl₂(001)", "rev-vdW-DF2": -1.49, "r²SCAN+rVV10": -1.74, "optB88-vdW": -1.57, "RPBE": -1.12}, {"member": "θ-CuAl₂(101)", "rev-vdW-DF2": -1.19, "r²SCAN+rVV10": -1.37, "optB88-vdW": -1.27, "RPBE": -0.86}], "agreement": {"margin": 0.05, "all methods but RPBE": {"on_each_member's_sign": {"agree": 59, "disagree": 0, "too_close_to_tell": 1}, "on_each_pair's_order": {"agree": 1556, "disagree": 24, "too_close_to_tell": 190}}, "all methods": {"on_each_member's_sign": {"agree": 54, "disagree": 5, "too_close_to_tell": 1}, "on_each_pair's_order": {"agree": 1506, "disagree": 67, "too_close_to_tell": 197}}, "r²SCAN+rVV10 against rev-vdW-DF2": {"on_each_member's_sign": {"agree": 59, "disagree": 0, "too_close_to_tell": 1}, "on_each_pair's_order": {"agree": 1579, "disagree": 10, "too_close_to_tell": 181}, "mean_difference": -0.133, "mean_absolute_difference_as_percent_of_the_mean_size": 12.2, "mean_absolute_difference_in_changes_between_members_as_percent_of_their_mean_size": 12.5}, "optB88-vdW against rev-vdW-DF2": {"on_each_member's_sign": {"agree": 59, "disagree": 0, "too_close_to_tell": 1}, "on_each_pair's_order": {"agree": 1629, "disagree": 0, "too_close_to_tell": 141}, "mean_difference": -0.0667, "mean_absolute_difference_as_percent_of_the_mean_size": 6.0, "mean_absolute_difference_in_changes_between_members_as_percent_of_their_mean_size": 5.3}, "RPBE against rev-vdW-DF2": {"on_each_member's_sign": {"agree": 54, "disagree": 4, "too_close_to_tell": 2}, "on_each_pair's_order": {"agree": 1575, "disagree": 26, "too_close_to_tell": 169}, "mean_difference": 0.397, "mean_absolute_difference_as_percent_of_the_mean_size": 35.9, "mean_absolute_difference_in_changes_between_members_as_percent_of_their_mean_size": 18.0}}}]}